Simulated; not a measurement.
{"formula": "Ga2O3", "space_group": "Pna2_1", "property": "electronic permittivity and Born charges", "method": {"name": "HSE06 perturbation theory, with the ions held, on the structure from r²SCAN", "program": "dft", "known_error": "In our tests of HSE06 on 19 crystals without moments, the electronic permittivity was typically 2% from the measured one, and at worst 35% too low."}, "notes": ["Those differ slightly, which adds to the error of any difference between the runs, and can by itself fail a check.", "The indices and the reflectance, at normal incidence, hold well below the gap and above the vibrations, and the polarisability is by Clausius and Mossotti's relation. A single permittivity is a mean over directions, and the single index and the reflectance follow from the mean electronic permittivity. The principal indices are listed lowest first, and the birefringence is their spread.", "Tensors have x along a and y in the plane of a and b, and a Born tensor is that of the atom at its site's listed position, with a row for each direction of the field. An element's sites are numbered in the structure's order.", "The structure's stability wasn't tested in HSE06.", "The remaining notes are on the crystal's structure and ground state.", "The gap in r²SCAN is typically 20 to 30% too narrow, by our tests."], "caution": "Some of these results are doubtful; see the notes after them.", "values": {"electronic_permittivity": 3.71, "refractive_index": 1.93, "principal_refractive_indices": [1.913, 1.923, 1.94], "birefringence": 0.028, "reflectance_below_the_gap": 0.1, "electronic_polarisability_Å3_per_formula_unit": 5.75, "electronic_permittivity_tensor": [[3.77, 0, 0], [0, 3.7, 0], [0, 0, 3.66]], "born_charges_e": [{"site": "Ga1", "mean": 3.3, "tensor": [[3.32, -0.16, -0.07], [-0.07, 3.4, -0.02], [-0.12, -0.06, 3.19]]}, {"site": "Ga2", "mean": 2.95, "tensor": [[2.9, 0.02, 0], [-0.11, 2.91, 0], [0.01, -0.04, 3.03]]}, {"site": "Ga3", "mean": 3.21, "tensor": [[3.47, 0.12, 0.02], [0.11, 3.27, 0.05], [0.01, -0.03, 2.9]]}, {"site": "Ga4", "mean": 3.32, "tensor": [[3.33, 0.01, 0.04], [-0.11, 3.18, 0.02], [0.05, 0.16, 3.44]]}, {"site": "O1", "mean": -2.01, "tensor": [[-2.19, -0.15, 0.27], [-0.09, -2.08, -0.46], [0.28, -0.44, -1.76]]}, {"site": "O2", "mean": -2.16, "tensor": [[-2.1, 0.08, 0.07], [0.22, -2.27, -0.11], [0.07, -0.16, -2.11]]}, {"site": "O3", "mean": -2.3, "tensor": [[-2.47, -0.1, -0.27], [-0.12, -2.13, 0.19], [-0.29, 0.16, -2.31]]}, {"site": "O4", "mean": -2.06, "tensor": [[-2.11, 0, 0.27], [-0.02, -2.12, -0.52], [0.27, -0.52, -1.94]]}, {"site": "O5", "mean": -2.07, "tensor": [[-2.14, -0.08, -0.29], [-0.04, -2.11, 0.45], [-0.32, 0.49, -1.96]]}, {"site": "O6", "mean": -2.18, "tensor": [[-1.99, -0.04, 0.04], [0.03, -2.06, 0.07], [0.08, 0.12, -2.48]]}]}, "measured": ["Measured on Ga2O3 (β, C2/m): electronic permittivity 3.57.", "Measured on Ga2O3 (β, C2/m): electronic permittivity 3.53.", "Measured on Ga2O3 (Pna21): refractive index 1.94 (film, 185 nm, at 633 nm, spectroscopic ellipsometry).", "Measured on Ga2O3 (Pna21): refractive index 1.98 (film, 273 nm, at 633 nm, spectroscopic ellipsometry)."], "structure": {"cell": {"a": 5.043, "b": 8.671, "c": 9.285}, "sites": [["Ga", "4a", 0.1788, 0.0319, 0], ["Ga", "4a", 0.1785, 0.3483, 0.2023], ["Ga", "4a", 0.1875, 0.6617, 0.013], ["Ga", "4a", 0.1922, 0.3493, 0.7907], ["O", "4a", 0.021, 0.1675, 0.1422], ["O", "4a", 0.0221, 0.4881, 0.637], ["O", "4a", 0.0272, 0.8247, 0.1306], ["O", "4a", 0.1509, 0.0019, 0.4075], ["O", "4a", 0.1508, 0.6708, 0.375], ["O", "4a", 0.1536, 0.3409, 0.4018]], "relaxed_in": "r²SCAN", "starting_structure": "a calculated one from the Materials Cloud three-dimensional crystals database, as copied in the data set Massive Atomic Diversity"}, "ground_state": {"method": "r²SCAN", "program": "dft", "energy_above_hull_meV_per_atom": 16, "magnetic_order": "none"}, "notes_on_the_results": {"notes": ["The field's k-mesh was a little too coarse. So HSE06's response is corrected by two thirds of the change that r²SCAN shows from that mesh to a converged one, since HSE06's electronic permittivity changed by about that share in our tests. Uncorrected, the mean electronic permittivity is 3.69.", "The remaining notes are on the crystal's structure and ground state.", "The crystal lies 16 meV per atom above another structure of this formula, a measured one (COD 2004987) in space group C2/m."]}, "run_times": {"this_property": ["HSE06 single point (40 atoms, 12 k-points): 78 s on 16 vCPUs (AMD EPYC).", "HSE06 DFPT permittivity and Born charges with their ground state (40 atoms, 12 k-points): 24 min on 16 vCPUs (AMD EPYC).", "r²SCAN DFPT permittivity and Born charges with their ground state (40 atoms, 12 k-points): 2.3 min on 16 vCPUs (AMD EPYC).", "r²SCAN DFPT permittivity and Born charges with their ground state (40 atoms, 24 k-points, further k-points of its own for the field's response): 74 s on 16 vCPUs (AMD EPYC).", "Together these used 7.8 vCPU-hours."]}}